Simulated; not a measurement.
{"formula": "Y2Pd5Zn2In", "space_group": "P4/mbm", "property": "plasma frequency and Fermi velocity", "method": {"name": "r²SCAN", "program": "The DFT code and BoltzTraP2 26.3.1", "known_error": "In our tests on 28 metals, its plasma frequencies missed the measured ones by 13% in the median and were mostly too high, most of all in the magnets Fe and FeSn, at 1.7 and 2.6 times the measured."}, "notes": ["BoltzTraP2 interpolated the bands from 170 irreducible k-points. The sums over the Fermi surface are at 300 K, without spin–orbit coupling. The plasma frequency is Drude's, unscreened. All electrons are taken to have one mean free path λ, which isn't calculated. Correlations that make electrons heavier are left out."], "structure": {"cell": {"a": 9.701, "c": 3.768}, "sites": [["Y", "4g", 0.1765, 0.6765, 0], ["Pd", "2c", 0, 0.5, 0.5], ["Pd", "8j", 0.0674, 0.2089, 0.5], ["Zn", "4g", 0.3798, 0.8798, 0], ["In", "2a", 0, 0, 0]], "relaxed_in": "r²SCAN", "starting_structure": "a calculated one from the Alexandria database"}, "values": {"plasma_frequency_eV": 3.79, "rms_fermi_velocity_1e5_m_per_s": 4.71, "resistivity_times_mean_free_path_1e-16_ohm_m2": 17.4, "lowest_plasma_frequency_eV": 2.99, "highest_plasma_frequency_eV": 5.02, "resistivity_times_mean_free_path_along_best_axis_1e-16_ohm_m2": 9.79, "resistivity_times_mean_free_path_along_worst_axis_1e-16_ohm_m2": 28.3}, "ground_state": {"method": "r²SCAN", "program": "dft", "energy_above_hull_meV_per_atom": 49, "magnetic_order": "none"}, "notes_on_the_results": {"notes": ["The plasma frequency is 2.99 eV in the ab plane and 5.02 along c, with a root mean square of 3.79. On their own k-mesh, these sums have 0.44 states per eV and atom at the Fermi level.", "The resistivity times λ is 28.3 × 10⁻¹⁶ Ω m² in the ab plane and 9.79 along c, with a harmonic mean of 17.4."]}, "run_times": {"this_property": ["r²SCAN single point with band energies, 5 runs (20 atoms, 112 k-points): from 26 s (bands at 36 k-points) to 72 s (bands at 320 k-points) on 16 vCPUs (Intel Xeon), summing to 4.0 min.", "BoltzTraP2, band interpolation and Boltzmann transport, 3 runs (20 atoms, 13 bands): from 3 s (36 irreducible k-points) to 4 s (170 irreducible k-points) on 4 vCPUs (AMD EPYC), summing to 10 s.", "Together these used 64 vCPU-minutes."]}}